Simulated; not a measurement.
{"formula": "TiCuSi2", "space_group": "P4/nmm", "property": "surface energy and work function", "of": {"face": "(0 0 1)", "terminations": ["2 Cu, with Si at 1.60 Å beneath it as cut", "Si, with Ti at 0.69 Å beneath it as cut"]}, "method": {"name": "r²SCAN on a slab", "program": "dft", "known_error": "In our r²SCAN tests, work functions were 0.2 eV too low on average and up to 0.7 (37 faces of 16 crystals), and five elements' mean surface energies within 21% of measurement; compounds' are untested."}, "notes": ["The surface stress is rough: in our test on one face of a metal, it went from 0.8 to 1.9 N/m with the mesh and the thickness.", "The cut breaks 31.3 Cu–Si (2.39 Å) and 31.3 Ti–Cu (2.90 Å) bonds per nm², for the two new faces together.", "The slab's two sides differ, so its energy and stress are their means, and any pair of numbers is in the order of the terminations.", "The slab is bare and stoichiometric. A learned potential (PET-OMat) chose its cut and starting positions, from which r²SCAN relaxed it, with its middle held. A reconstruction may have been missed, and no other thickness was tried."], "structure": {"origin_choice": 2, "cell": {"a": 3.572, "c": 8.518}, "sites": [["Ti", "2c", 0.25, 0.25, 0.2687], ["Cu", "2a", 0.75, 0.25, 0], ["Si", "2b", 0.75, 0.25, 0.5], ["Si", "2c", 0.25, 0.25, 0.8127]], "relaxed_in": "r²SCAN", "starting_structure": "a calculated one from the Alexandria database", "slab": {"atoms": 16, "thickness_A": 17.0, "surface_cell": {"a": 3.57, "b": 3.57, "gamma": 90.0}}}, "values": {"mean_surface_energy_J_per_m2": 1.98, "work_function_eV": [4.75, 4.15], "mean_tensile_surface_stress_averaged_over_directions_N_per_m": 2.1, "outer_atoms_move_out_from_slab_middle_A": [{"Cu": -0.08}, {"Si": -0.27}]}, "ground_state": {"method": "r²SCAN", "program": "dft", "energy_above_hull_meV_per_atom": 0, "magnetic_order": "none"}, "run_times": {"this_property": ["The learned potential PET-OMat, first guess at the structure, which DFT may not use (8 atoms): 10 s on 4 vCPUs (AMD EPYC).", "The learned potential PET-OMat, screening and relaxations of candidate slabs, 3 runs (at most 112 atoms): from 29 s (1 face) to 4.0 min (13 faces) on 16 vCPUs, summing to 5.0 min.", "r²SCAN relaxation in a fixed cell, 3 runs (cell with vacuum): from 34 s (16 atoms, 121 k-points, 6 steps) to 1.7 min (40 atoms, 32 k-points, 5 steps) on 16 vCPUs (Intel Xeon), summing to 3.0 min.", "r²SCAN single point, 2 runs (cell with vacuum): 14 s (24 atoms, 112 k-points) and 55 s (40 atoms, 66 k-points) on 16 vCPUs (AMD EPYC).", "r²SCAN single point, 4 runs: from 33 s (8 atoms, 2,048 k-points) to 2.1 min (8 atoms, 1,980 k-points) on 4 vCPUs (Intel Xeon), summing to 4.6 min.", "Together these used 2.8 vCPU-hours.", "These runs were for 3 cuts of its faces together."]}}